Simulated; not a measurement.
{"formula": "Sr2P3", "space_group": "P2_1/c", "property": "band gap under pressure", "method": {"name": "r²SCAN+rVV10, from cells of slightly less and more volume with the shape and atoms relaxed, at 0 K", "program": "dft", "known_error": "In our tests of r²SCAN on nine mostly stiff crystals without moments, the gap's dE/d ln V was on average 1.0 eV from the measured one and its dE/dP 7 meV per GPa, though a soft crystal's error per GPa can be many times that."}, "notes": ["The remaining notes are on the crystal's structure and ground state.", "The gap in r²SCAN+rVV10 is typically 20 to 30% too narrow, by our tests."], "caution": "Some of these results are doubtful; see the notes after them.", "structure": {"cell": {"a": 6.061, "b": 11.687, "c": 13.851, "beta": 90.63}, "sites": [["Sr", "4e", 0.0472, 0.0217, 0.2599], ["Sr", "4e", 0.2469, 0.6243, 0.5155], ["Sr", "4e", 0.2526, 0.1255, 0.4908], ["Sr", "4e", 0.4516, 0.7284, 0.267], ["P", "4e", 0.0226, 0.238, 0.6631], ["P", "4e", 0.1108, 0.2026, 0.818], ["P", "4e", 0.2303, 0.1386, 0.0784], ["P", "4e", 0.2657, 0.6077, 0.0868], ["P", "4e", 0.3806, 0.0549, 0.8258], ["P", "4e", 0.4741, 0.0142, 0.6733]], "relaxed_in": "r²SCAN+rVV10", "starting_structure": "a guess, made by putting other elements into another crystal's structure, and relaxing or resizing it with learned potentials"}, "values": {"gap_slope_with_pressure_meV_per_GPa": 2.9, "gap_slope_with_log_volume_eV": -0.14, "least_direct_gap_slope_with_log_volume_eV": -0.06, "hydrostatic_bulk_modulus_GPa": 46.8}, "ground_state": {"method": "r²SCAN+rVV10", "program": "dft", "energy_above_hull_meV_per_atom": 28, "band_gap_eV": 1.29, "magnetic_order": "none"}, "notes_on_the_results": {"notes": ["With 2% less and more volume (steps of 0.02 in ln V), and the shape and atoms relaxed, the pressure changes by +0.98 and −0.89 GPa, which is a bulk modulus of 46.8 GPa. Each 1% of volume changes a by 0.31%, b by 0.27% and c by 0.42%, and the angles too.", "The r²SCAN+rVV10 gap changes by +1 meV when squeezed and by −4 meV when stretched, so dE/d ln V is −0.14 eV and dE/dP is 2.9 meV per GPa. The two sides differ, so that slope is rough.", "The least direct gap changes by 0 meV when squeezed and by −2 meV when stretched, so its dE/d ln V is −0.06 eV and its dE/dP is 1.2 meV per GPa. The two sides differ, so that slope is rough.", "A slope of under 1 eV in the volume is within the method's error, so even its sign is unsure."]}, "run_times": {"this_property": ["r²SCAN+rVV10 relaxation in a fixed cell, 7 runs (40 atoms, 40 k-points): from 28 s (1 step) to 2.1 min (5 steps) on 16 vCPUs, summing to 8.3 min.", "r²SCAN+rVV10 single point with band energies, 3 runs (40 atoms, 12 k-points): from 16 s (bands at 31 k-points) to 35 s (bands at 25 k-points) on 16 vCPUs, summing to 80 s.", "Together these used 2.6 vCPU-hours."]}}